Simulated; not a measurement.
{"formula": "Sr2Pt4CuSn3", "space_group": "P-4m2", "property": "electric field gradients and quadrupole couplings", "method": {"name": "r²SCAN", "program": "dft", "known_error": "These runs use's own PAW data, which differ from the ground state's."}, "notes": ["The gradients are for atoms at rest. Vzz is the tensor's principal value of largest size. A coupling is the size of eQVzz/h, for the isotope's tabulated quadrupole moment Q (Stone, IAEA, INDC(NDS)-0833, 2021). A site's number counts its element's sites in the structure's order.", "Spin–orbit coupling is left out, which can move the gradients at and beside Pt and Sn. In our tests it moved some heavy elements' by next to nothing, and Bi's in Bi₂Se₃ by over half."], "caution": "Some of these results are doubtful; see the notes after them.", "structure": {"cell": {"a": 4.539, "c": 10.741}, "sites": [["Sr", "2g", 0, 0.5, 0.2563], ["Pt", "1a", 0, 0, 0], ["Pt", "1b", 0.5, 0.5, 0], ["Pt", "2g", 0, 0.5, 0.6256], ["Cu", "1c", 0.5, 0.5, 0.5], ["Sn", "1d", 0, 0, 0.5], ["Sn", "2g", 0, 0.5, 0.8706]], "relaxed_in": "r²SCAN", "starting_structure": "a calculated one from the Alexandria database"}, "values": {"sites": {"Sr": {"Vzz_1e21_V_per_m2": 0.89, "asymmetry": 0.85, "isotope": "87Sr", "quadrupole_coupling_size_MHz": 6.55, "highest_NQR_line_MHz": 1.02}, "Pt1": {"Vzz_1e21_V_per_m2": 5.0, "asymmetry": 0.0, "Vzz_axis": "along c"}, "Pt2": {"Vzz_1e21_V_per_m2": 4.26, "asymmetry": 0.0, "Vzz_axis": "along c"}, "Pt3": {"Vzz_1e21_V_per_m2": 11.1, "asymmetry": 0.03, "Vzz_axis": "at right angles to c"}, "Cu": {"Vzz_1e21_V_per_m2": 0.8, "asymmetry": 0.0, "isotope": "63Cu", "quadrupole_coupling_size_MHz": 4.23, "highest_NQR_line_MHz": 2.12}, "Sn1": {"Vzz_1e21_V_per_m2": -6.99, "asymmetry": 0.0}, "Sn2": {"Vzz_1e21_V_per_m2": -3.84, "asymmetry": 0.1}}}, "ground_state": {"method": "r²SCAN", "program": "dft", "energy_above_hull_meV_per_atom": 44, "magnetic_order": "none"}, "notes_on_the_results": {"notes": ["At Pt2, a coarser mesh of k-points changes the gradient by 9%.", "By Löwdin's projections in the DFT code, Pt1's d orbitals hold 9.11 electrons, and dxy + dx²−y² − (dxz + dyz)/2 − dz² is −0.03, with z along the axis of Vzz; Pt2's d orbitals hold 9.12 electrons, and dxy + dx²−y² − (dxz + dyz)/2 − dz² is −0.02, with z along the axis of Vzz; Pt3's d orbitals hold 9.16 electrons, and dxy + dx²−y² − (dxz + dyz)/2 − dz² is −0.11, with z along the axis of Vzz. These counts move charge from anions to cations, so they compare only between sites with like neighbours, and to about 0.03 electron. A positive imbalance makes Vzz more positive, but uneven p orbitals, which aren't counted, often outweigh it.", "The gradient at Pt1, Pt2 and Pt3 is what is left of large parts that cancel.", "At Sr, Cu, Sn1 and Sn2, a coarser mesh of k-points may change the gradient by up to a quarter, or by 0.04 × 10²¹ V/m² where it is small.", "We haven't compared a gradient at Pt1, Pt2 and Pt3 with measurement, so the known error doesn't cover it.", "Where the asymmetry is near 1, Vzz's sign and axis say little."]}, "run_times": {"this_property": ["r²SCAN single point with electric field gradients (10 atoms, 1,800 k-points): 5.1 min on 4 vCPUs (Intel Xeon).", "r²SCAN single point with electric field gradients on a coarser k-mesh as a check (10 atoms, 784 k-points): 2.1 min on 4 vCPUs (Intel Xeon).", "r²SCAN single point (10 atoms, 384 k-points): 41 s on 4 vCPUs (AMD EPYC).", "Together these used 32 vCPU-minutes."]}}